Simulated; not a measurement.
{"formula": "InTeSe", "space_group": "P2_1/c", "property": "Bader charges", "method": {"name": "r²SCAN+rVV10, with Bader's analysis of the density", "program": "our DFT code", "known_error": "In our tests on over 100 crystals, our DFT code's and VASP's mean charges of an element differed by 0.01 e in the median, and by about 0.3 e at most, in perchlorates, where our DFT code's match a calculation with all the electrons."}, "notes": ["A Bader charge is not an oxidation state: in a salt it's usually smaller, and in an alloy it also counts how the atoms share the space.", "Our own script averages the atoms' charges, and gives any maximum of the density on a bond between two like atoms of a non-metal or metalloid to those atoms.", "The values leave out spin–orbit coupling.", "The remaining notes are on the crystal's structure and ground state.", "Without spin–orbit coupling, a narrow gap in r²SCAN+rVV10 of a compound of Sb, Te, Hg or Tl can be too wide as well as too narrow."], "structure": {"cell": {"a": 8.142, "b": 6.38, "c": 7.414, "beta": 107.22}, "sites": [["In", "4e", 0.1875, 0.159, 0.3659], ["Te", "4e", 0.357, 0.0284, 0.7305], ["Se", "4e", 0.0991, 0.6417, 0.6013]], "relaxed_in": "r²SCAN+rVV10", "starting_structure": "a calculated one from the Alexandria database"}, "values": {"mean_charges_e": {"In": 0.93, "Te": -0.45, "Se": -0.48}, "mean_basin_volumes_Å3": {"In": 21.5, "Te": 41.5, "Se": 28.9}}, "ground_state": {"method": "r²SCAN+rVV10", "program": "our DFT code", "energy_above_hull_meV_per_atom": 105, "magnetic_order": "none"}, "run_times": {"this_property": ["Our DFT code, r²SCAN+rVV10 single point with Bader charges (12 atoms, 120 k-points): 12 s on 16 vCPUs (AMD EPYC)."]}}